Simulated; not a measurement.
{"formula": "TaV5C4", "space_group": "C2/m", "property": "electric field gradients and quadrupole couplings", "method": {"name": "r²SCAN", "program": "dft", "known_error": "In our tests on 74 crystals, 83 quadrupole couplings of various elements lay typically 10% from the measured ones, and within 25% four times in five, though small ones can be far off."}, "notes": ["The gradients are for atoms at rest. Vzz is the tensor's principal value of largest size. A coupling is the size of eQVzz/h, for the isotope's tabulated quadrupole moment Q (Stone, IAEA, INDC(NDS)-0833, 2021). A site's number counts its element's sites in the structure's order.", "Spin–orbit coupling is left out, which can move the gradients at and beside Ta. In our tests it moved some heavy elements' by next to nothing, and Bi's in Bi₂Se₃ by over half."], "caution": "Some of these results are doubtful; see the notes after them.", "structure": {"cell": {"a": 12.825, "b": 2.959, "c": 5.93, "beta": 106.04}, "sites": [["Ta", "2a", 0, 0, 0], ["V", "2c", 0, 0, 0.5], ["V", "4i", 0.3271, 0, 0.6704], ["V", "4i", 0.3351, 0, 0.1465], ["C", "4i", 0.1743, 0, 0.0959], ["C", "4i", 0.4926, 0, 0.7297]], "relaxed_in": "r²SCAN", "starting_structure": "a calculated one from the Alexandria database"}, "values": {"sites": {"Ta": {"Vzz_1e21_V_per_m2": -3.66, "asymmetry": 0.8, "isotope": "181Ta", "quadrupole_coupling_size_MHz": 280, "highest_NQR_line_MHz": 55.9}, "V1": {"Vzz_1e21_V_per_m2": 5.66, "asymmetry": 0.08, "Vzz_axis": "at 85° to its shortest bond (to C)", "isotope": "51V", "quadrupole_coupling_size_MHz": 7.12, "highest_NQR_line_MHz": 1.52}, "V2": {"Vzz_1e21_V_per_m2": 2.09, "asymmetry": 0.88, "Vzz_axis": "at 63° to its shortest bond (to C)", "isotope": "51V", "quadrupole_coupling_size_MHz": 2.63, "highest_NQR_line_MHz": 0.517}, "V3": {"Vzz_1e21_V_per_m2": -4.15, "asymmetry": 0.04, "Vzz_axis": "towards a neighbouring C", "isotope": "51V", "quadrupole_coupling_size_MHz": 5.22, "highest_NQR_line_MHz": 1.12}, "C1": {"Vzz_1e21_V_per_m2": 0.26, "asymmetry": 0.66}, "C2": {"Vzz_1e21_V_per_m2": 0.37, "asymmetry": 0.64}}}, "ground_state": {"method": "r²SCAN", "program": "dft", "energy_above_hull_meV_per_atom": 111, "magnetic_order": "none"}, "notes_on_the_results": {"notes": ["By Löwdin's projections, V1's d orbitals hold 3.83 electrons, and dxy + dx²−y² − (dxz + dyz)/2 − dz² is −0.29, with z along the axis of Vzz; V2's d orbitals hold 3.84 electrons, and dxy + dx²−y² − (dxz + dyz)/2 − dz² is +0.11, with z along the axis of Vzz; V3's d orbitals hold 3.85 electrons, and dxy + dx²−y² − (dxz + dyz)/2 − dz² is 0.00, with z along the axis of Vzz. These counts move charge from anions to cations, so they compare only between sites with like neighbours, and to about 0.03 electron. A positive imbalance makes Vzz more positive, but uneven p orbitals, which aren't counted, often outweigh it.", "At Ta, C1 and C2, a coarser mesh of k-points may change the gradient by up to a quarter, or by 0.04 × 10²¹ V/m² where it is small.", "Where the asymmetry is near 1, Vzz's sign and axis say little."]}, "run_times": {"this_property": ["r²SCAN single point with electric field gradients, 2 runs (10 atoms): 19 s (1,728 k-points) and 40 s (4,200 k-points) on 16 vCPUs (AMD EPYC).", "r²SCAN single point (10 atoms, 972 k-points): 17 s on 16 vCPUs (AMD EPYC).", "Together these used 20 vCPU-minutes."]}}